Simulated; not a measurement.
{"fragment": "Cl", "formula": "Cl", "covered_by": "Si*, 12 in the cell, or 8.8 a nm²", "face": "C54-TiSi₂(111)", "about": "Part of a network of reactions for the thermal atomic layer deposition of TiSi2 on itself. The slab was cut from the crystal at rev-vdW-DF2's lattice (a = 4.805, b = 8.267, c = 8.541 Å), and is 6.9 Å thick, with its lowest 42% of atoms held and Si outermost. In rev-vdW-DF2 it had the lowest surface energy of 26 endings of 9 low-index faces that aren't polar, each in its smallest cell, at chemical potentials midway between those of the film's equilibria with its two neighbouring solids. In rev-vdW-DF2's tests of this slab with Cl, CO and an adatom, a finer k-mesh than the energies' moved an energy of adsorption by up to 0.01 eV (1.1%), a wider cell (where the site was the same) by 0.006 eV (0.5%), and more held layers by 0.04 eV (3.5%), where the percentages are of those energies' mean size. The film is taken to be this form of the crystal, though it may grow in another, or be amorphous.", "method": "Plane-wave PAW DFT in our DFT code. rev-vdW-DF2 made the structures and vibrations, from starts that learned potentials proposed, and r²SCAN+rVV10, optB88-vdW and RPBE are single points on those structures. optB88-vdW is close kin to rev-vdW-DF2, so their agreement shows little. RPBE has no dispersion, so it binds large fragments too weakly, to the slab and to each other. A star marks what is adsorbed. Energies are electronic, with no zero-point energy unless they say so. PET-MAD ran with D3 dispersion. The slab is Ti24Si48, with its lowest 30 atoms held, in a cell of 1.36 nm² by 22.5 Å, with a dipole correction. Its k-mesh is 2×2 shifted for structures and 3×3 for energies, which are extrapolated from a Gaussian smearing of 0.2 eV. Each energy had a search for lower electronic states. rev-vdW-DF2's also tested for a magnet, and the other methods have spin only where it found one. In a bond or a structure the slab's atoms are marked (s) and the layer's (l), and z is from the slab's highest atom under the layer alone. Atoms count as bonded within 1.22 times the sum of their covalent radii plus 0.1 Å, and hollows of different stacking aren't told apart. Wavenumbers are with the slab held still, so by the reduced mass the stretch of a bond to one of its atoms is too low, by up to about half where that atom is much the lighter. The layer is held still too, so the stretch of a heavy atom's bond to one of its light atoms can be several times too low. The layer serves as the surface. Its atoms stay near their places in the lowest arrangement found in which all touch the slab, and none of the slab's moves by over about 1.8 Å. Each energy is taken against that layer alone. Whatever the equation names is added to the whole layer. Whether such a layer would form, or last at a process's temperature, isn't tested here.", "the_layer_alone_in_rev-vdW-DF2": {"copies_by_their_bonds": {"Si to 4 Si and 2 Ti": 6, "Si to 2 Si and 1 Ti": 6}, "contacts_of_bonding_length_between_copies": {"Si–Si": 12}, "it_rebuilds_the_face": "It moves atoms of the slab by up to about 1.2 Å."}, "known_errors": ["Against 9 binding energies of H, O and small molecules on Ru, Rh and Ir, derived from measurements, the mean absolute error was 0.33 eV (29% of the mean size) in rev-vdW-DF2, 0.49 (43%) in r²SCAN+rVV10, 0.33 (29%) in optB88-vdW and 0.29 (25%) in RPBE. In rev-vdW-DF2, all of them were too strong. RPBE's error is mostly that of NH₃ and two alkanes, which it binds too weakly or not at all. In rev-vdW-DF2, 7 differences between them of over 0.2 eV (0.61 on average) were 25% off, and 100% had the right sign. So rev-vdW-DF2 missed our pass mark (0.2 eV and 25%, with differences under 50% off and 85% right in sign). Trends between faces are barely tested. No measured case had a halogen, a precursor or a large ligand, or was on Mo or a compound.", "That check is of clean faces. Among spectators only two values were checked, water's binding among O on Ru and CO's barrier to burning among O on Rh (with 0.44 of a layer, against the measured 0.5), and the mean absolute error was 0.18 eV (20% of the mean size) in rev-vdW-DF2, 0.33 (37%) in r²SCAN+rVV10, 0.18 (21%) in optB88-vdW and 0.27 (30%) in RPBE. These are too few for a pass.", "A lower arrangement may exist. A fragment that is no step's reactant has seldom had such a start.", "Of 161 random states and tops on covered faces, a search twice as long from another seed found one lower by over 0.1 eV for 29 (18%), by 1.12 eV at most, and only a higher one for 25. It found one for 1 of the 2 that had none.", "In 14 random cases with no spin in the narrower cells, VASP's r²SCAN+rVV10 gave the saddles' heights over their two ends within 0.008 eV of this program's on average (1.0% of their mean size), and 0.04 eV at worst."], "search": "The learned potential PET-MAD relaxed 32 starts. Another learned potential relaxed the lowest again, with more starts. DFT relaxed 2 of the proposed structures.", "reaction": "Cl(g) → Cl*", "its_energy_eV": {"covered": {"rev-vdW-DF2": -3.26, "r²SCAN+rVV10": -3.34, "optB88-vdW": -3.23, "RPBE": -2.92, "range": "0.42 eV, 13% of their mean size (0.11 eV without RPBE)", "signs": "agree"}, "clean": {"rev-vdW-DF2": -3.3, "r²SCAN+rVV10": -3.32, "optB88-vdW": -3.25, "RPBE": -2.87}}, "rise_from_the_clean_face_eV": {"rev-vdW-DF2": 0.03, "r²SCAN+rVV10": -0.02, "optB88-vdW": 0.02, "RPBE": -0.06, "range": "0.09 eV, of values near zero (0.05 eV without RPBE)", "signs": "too near zero to tell"}, "in_rev-vdW-DF2": {"bonded": "Cl to 1 Si", "bonded_on_the_clean_face": "Cl to 1 Si and 1 Ti", "bonds_to_the_slab_Å": {"Cl1–Si(l)": [2.09]}, "bader_charge_e": -0.72, "work_function_eV": {"the_layer_alone": 5.03, "with_it": 5.11}, "structure_Å": "Cl1 0.00 0.00 3.06; Si(l) 0.03 0.16 0.98"}, "run_times": ["a search for a fragment's layers with the learned potential PET-MAD (102 atoms): 2,171 s on 16 vCPUs (AMD EPYC).", "anneals by molecular dynamics, and relaxations with a learned potential, and not DFT (84 atoms): 143 s on one shared H100.", "relaxations with a learned potential, and not DFT, 2 runs (84 to 85 atoms): 1 to 6 s each on one shared H100.", "rev-vdW-DF2 relaxation of a slab in our DFT code, 4 runs (84 to 85 atoms): 62 to 222 s each on 16 vCPUs (AMD EPYC, Intel Xeon).", "rev-vdW-DF2 single point on a slab in our DFT code, with a search for lower electronic states, 3 runs (84 to 85 atoms): 39 to 283 s each on 16 vCPUs (AMD EPYC, Intel Xeon).", "a search for a fragment's poses with the learned potential PET-MAD (85 atoms): 69 s on 16 vCPUs (AMD EPYC).", "r²SCAN+rVV10 single point on a slab in our DFT code, with a search for lower electronic states, 2 runs (84 to 85 atoms): 120 to 152 s each on 16 vCPUs (AMD EPYC, Intel Xeon).", "optB88-vdW single point on a slab in our DFT code, with a search for lower electronic states, 2 runs (84 to 85 atoms): 49 to 77 s each on 16 vCPUs (AMD EPYC, Intel Xeon).", "RPBE single point on a slab in our DFT code, with a search for lower electronic states, 2 runs (84 to 85 atoms): 39 to 58 s each on 16 vCPUs (AMD EPYC).", "rev-vdW-DF2 force constants of an adsorbate by finite differences in our DFT code (85 atoms): 58 s on 16 vCPUs (AMD EPYC)."]}